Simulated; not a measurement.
{"formula": "ZnGeP2", "space_group": "I-42d", "property": "the electronic permittivity and Born charges in a chosen functional, on the same structure", "method": {"name": "the electrons' response, starting from the crystal as relaxed in r²SCAN", "program": "our DFT code", "settings": {"functional": "hse06"}, "run_in": "HSE06", "as_run": ["Our DFT code calculated the response to a field by perturbation theory in HSE06, on the structure from r²SCAN."], "by_quantity": ["birefringence: HSE06, on the structure from r²SCAN, of the electrons alone, at long wavelengths; in size", "electronic permittivity: HSE06, on the structure from r²SCAN", "refractive index: HSE06, on the structure from r²SCAN, of the electrons alone, at long wavelengths"], "in_general": "Perturbation theory in the chosen functional, with no U, gives the electrons' response to a uniform field, with local fields and exchange and correlation. The structure and magnetic order stay the ground state's, so a difference between functionals is the electrons' alone. Against about 20 crystals' measurements, the mean permittivity in PBEsol was typically 10% high, in r²SCAN 4% high and in HSE06 2% off, more at narrow gaps. Our DFT code, or in a repeat VASP, gives the permittivity and the Born charges, and our own scripts impose the crystal's symmetry and the charges' sum rule, and take square roots for the indices."}, "notes": ["Our DFT code calculated the response to a field by perturbation theory in HSE06, on the structure from r²SCAN."], "structure": {"cell": {"a": 5.447, "c": 10.73}, "sites": [["Zn", "4a", 0, 0, 0], ["Ge", "4b", 0, 0, 0.5], ["P", "8d", 0.2542, 0.25, 0.125]], "relaxed_in": "r²SCAN", "starting_structure": "a measured one from the Crystallography Open Database"}, "values": {"electronic_permittivity_in_HSE06": 9.67, "refractive_index_in_HSE06": 3.109, "birefringence_in_HSE06": 0.036}, "notes_on_the_results": {"notes": ["Electronic permittivity ε∞, with the ions held: 9.59 in the plane of a and b and 9.82 along c, with a mean of 9.67. Well below the gap and above the vibrations, the mean gives a refractive index of 3.109, and the birefringence is 0.036, with the higher index for a field along c.", "Born charges in e, as means over directions: Zn +1.65, Ge +2.13, P −1.89."]}, "run_times": {"this_calculation": ["Our DFT code, HSE06 single point (8 atoms, 32 k-points): 18 s on 16 vCPUs (Intel Xeon).", "Our DFT code, HSE06 DFPT permittivity and Born charges with their ground state (8 atoms, 32 k-points): 9.6 min on 16 vCPUs (Intel Xeon).", "Our DFT code, HSE06 DFPT permittivity and Born charges with their ground state (8 atoms, 5×5×5 k-mesh, 6×6×6 k-mesh for the field's response in a reduced basis, 3×3×3 k-mesh for the exact exchange in that response): 14 min on 32 vCPUs (Intel Xeon).", "Our DFT code, r²SCAN DFPT permittivity and Born charges with their ground state (8 atoms, 32 k-points): 68 s on 4 vCPUs (Intel Xeon).", "Our DFT code, r²SCAN DFPT permittivity and Born charges with their ground state (8 atoms, 5×5×5 k-mesh, 6×6×6 k-mesh for the field's response in a reduced basis): 2.5 min on 16 vCPUs (Intel Xeon).", "Together these used 11 vCPU-hours."]}}